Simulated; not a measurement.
{"formula": "Ti3CrRh2", "space_group": "Cmmm", "property": "optical response and colour of a metal", "method": {"name": "r²SCAN", "program": "dft", "known_error": "In our tests on 21 metals, its reflectance near 633 nm missed the measured one by 4 percentage points in the median, but by 19 to 28 in copper, TiN and AuAl₂, and in an earlier test by 38 in VN."}, "notes": ["The spectrum is that of independent particles, without local fields or spin–orbit coupling. The free electrons' damping isn't calculated, but taken as 0.1 eV. The transitions between bands are smeared by 0.1 eV, and their lifetimes, which would smooth peaks and dips, are left out.", "A reflectance is a flat surface's at normal incidence, and the colour is that of its mirror reflection in daylight. They and ε are means over polarisations. The film is free-standing and has that mean ε, and the sunlight is AM1.5G. The sphere is far smaller than the wavelength, and a value for a range is a mean over photon energy. The dip is the lowest clear local minimum from 390 to 750 nm, and its place is only rough.", "The lowest plasmon is taken as the first energy at which ε₁ rises through zero with an ε₂ under 2, or under 5 if that zero is sharp. The strongest peak of energy loss can lie far higher. Over 8 eV ε₁ often grazes zero, so the plasmon can be many eV wide, and another zero could have counted. Its energy hasn't been tested against measurement.", "The remaining notes are on the crystal's structure and ground state.", "r²SCAN puts the magnetic metals Cr, Fe and Co too low in energy beside many of their compounds, so one that has been made can seem unstable, most of all where that element is among its competing phases."], "values": {"unscreened_plasma_energy_of_free_electrons_eV": 3.45, "least_unscreened_plasma_energy_over_polarisations_eV": 2.95, "polarisation_of_plasmon_and_onset": "along c", "lowest_plasmon_eV": 10.43, "interband_onset_eV": null, "reflectance_percent": {"450 nm": 53, "550 nm": 62, "633 nm": 65, "650 nm": 65}, "permittivity_at_633_nm": {"ε1": -2.9, "ε2": 38}, "dip_in_reflectance": {"wavelength_nm": 410, "reflectance_percent": 49}, "interband_ε2": {"0.5 eV": 59, "0.75 eV": 42, "1 eV": 39, "1.25 eV": 40, "1.5 eV": 41, "2 eV": 37, "3 eV": 17, "5 eV": 12}, "plasmonic_quality_−ε1/ε2_at_633_nm": 0.08, "colour_CIELAB": {"L*": 83, "a*": -1, "b*": 9, "C*": 9}, "sunlight_absorbed_by_an_opaque_piece_percent": 39, "daylight_through_a_10_nm_film_percent": 15, "width_of_hyperbolic_range_eV": 0.0, "absorption_of_a_small_sphere_in_water_um2_per_um3": {"400 to 700 nm": 12, "700 to 1350 nm": 3.0}, "mean_interband_ε2_from_800_to_2500_nm": 43}, "structure": {"cell": {"a": 4.35, "b": 12.863, "c": 3.06}, "sites": [["Ti", "2a", 0, 0, 0], ["Ti", "4i", 0, 0.3417, 0], ["Cr", "2c", 0.5, 0, 0.5], ["Rh", "4j", 0, 0.1679, 0.5]], "relaxed_in": "r²SCAN", "starting_structure": "a guess, made by putting other elements into another crystal's structure, and relaxing or resizing it with learned potentials"}, "ground_state": {"method": "r²SCAN", "program": "dft", "energy_above_hull_meV_per_atom": 9, "magnetic_order": "none"}, "notes_on_the_results": {"notes": ["The free electrons' plasma energy is 3.45 eV (3.5 along a, 3.0 along b and 3.8 along c). The plasmon is given for light polarised along c, where the crystal conducts best. That polarisation's ε₁ first rises through zero at 0.82 eV, but with an ε₂ of 40 that is too damped to count as a plasmon. The lowest zero that is sharp, or has little loss, is the plasmon at 10.43 eV.", "Up to 8 eV, the mean ε₂ of the transitions between bands has a local peak of 23 at 3.8 eV. For light polarised along c, the ε₂ of the transitions between bands is already over 1 at 0.3 eV, the lowest energy that is looked at, so no onset is given. A clear window, in which it stays under 1 just above the plasmon, is looked for only where the plasmon lies under 5 eV.", "At 633 nm, by axis, ε is 0.27 + 39i along a, −3.0 + 41i along b and −6.0 + 34i along c. Depending on the polarisation, it reflects 64% along a, 66% along b and 65% along c, a contrast of 2 points.", "The absorption of a small sphere of it in water has no strong, clear peak between 0.5 and 5 eV, but rises to 41 μm² per μm³ by 5 eV. The sphere's plasmon needs ε₁ near −3.5 and a small ε₂.", "From 0.44 eV to 0.81 eV, ε₁ is negative for one polarisation and positive for another, and that is the widest of several such stretches. But to count as hyperbolic it has to be larger in size than ε₂ in both, and no such range is 0.05 eV wide. Within that stretch it comes nearest at 0.71 eV, where ε is 7.3 + 44i along a, 14 + 52i along b and −12 + 45i along c."]}, "run_times": {"this_property": ["r²SCAN single point with independent-particle optics (6 atoms, 672 k-points, 57 empty bands): 22 min on 4 vCPUs (AMD EPYC)."]}}